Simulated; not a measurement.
{"formula": "CaAgAlF6", "space_group": "P-31c", "property": "lattice thermal conductivity", "of": {"temperature_K": 300}, "method": {"name": "harmonic phonons by finite displacements in r²SCAN", "program": "Our DFT code for the forces and phonopy 4.13 for the interpolation, with our own scripts for the force constants and sums", "known_error": "In our tests of r²SCAN, 11 of 136 crystals with a measured structure had an imaginary mode, and in 7 crystals whose lowest mode was at 20i to 73i cm⁻¹, VASP's lay within 9 cm⁻¹ of it."}, "notes": ["The remaining notes are on the crystal's structure and ground state.", "r²SCAN puts Cu's and Ag's filled d levels too high, so such a compound's gap is typically 1 to 2 eV too narrow, and can close."], "caution": "Some of these results are doubtful; see the notes after them.", "structure": {"cell": {"a": 5.589, "c": 9.226}, "sites": [["Ag", "2b", 0, 0, 0], ["Ca", "2c", "1/3", "2/3", 0.25], ["Al", "2d", "2/3", "1/3", 0.25], ["F", "12i", 0.0593, 0.4028, 0.6401]], "relaxed_in": "r²SCAN", "starting_structure": "a calculated one from the Alexandria database"}, "values": {"conductivity_W_per_m_K": null}, "ground_state": {"method": "r²SCAN", "program": "our DFT code", "energy_above_hull_meV_per_atom": 61, "magnetic_order": "none"}, "notes_on_the_results": {"notes": ["No conductivity was calculated, since the Boltzmann equation needs every phonon to be real.", "There are imaginary modes at 1 of the 4 wavevectors that were calculated. The lowest calculated mode is 29i cm⁻¹ at M. It has 39% of its kinetic energy on Ag, 34% on Ca and 26% on F. Ca moves furthest. So the crystal would distort at 0 K, unless zero-point motion prevents it. Heat can make such a structure stable, which harmonic phonons can't show."]}, "run_times": {"this_property": ["Our DFT code, r²SCAN single point, 13 runs (18 atoms, 4×4×4 k-mesh): 12 to 30 s each on 4 vCPUs (AMD EPYC), summing to 5.5 min.", "Our DFT code, r²SCAN single point, 35 runs (36 atoms, 32 k-points): 14 to 24 s each on 16 vCPUs, summing to 10 min.", "Our DFT code, r²SCAN DFPT permittivity and Born charges with their ground state (18 atoms, 48 k-points, further k-points of its own for the field's response): 22 s on 16 vCPUs (AMD EPYC).", "phonopy, phonon spectrum and thermal properties from given force constants (18 atoms): 13 s on 4 vCPUs (Intel Xeon).", "phonopy, phonon density of states from given force constants (18 atoms): 5 s on 4 vCPUs (Intel Xeon).", "Together these used 3.2 vCPU-hours."]}}